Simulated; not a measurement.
{"series": "the reactions of one O vacancy (at O149, a vacancy of O) in a stack of orthorhombic Hf₀.₅Zr₀.₅O₂(100) on amorphous SiO₂, by the reagent", "what_changes": "the reagent", "about": "These values are gathered from the members' own records, and the series may have further members that aren't given here. A pair of members is compared in the methods that have both. The methods disagree on it if two put it in opposite orders, each by more than any stated margin, and it's otherwise too close to tell if one is within that margin. Signs are counted likewise. A percentage is null where the mean size is within the margin. Agreement between methods doesn't show that they're right.", "quantities": [{"quantity": "the barrier from the start, in eV", "methods_and_checks": [{"for": ["H that leaves"], "about": "Plane-wave PAW DFT, with waves that fade out about a cutoff of 510 eV and end at 561, the one k-point (¼, ¼, ¼) and 0.01 eV of Gaussian smearing. A learned potential proposed each route, and r²SCAN and HSE06 each relaxed its ends and its elastic band, unless a member's note says otherwise. The other hybrids are single points on HSE06's path, and the other functionals on r²SCAN's. Each member has its own lowest route, so the partner atoms can differ, as well as what the series changes. A route has a start and an end. Each is this route's own local minimum, with the reactants or the products side by side, and their lowest form can lie well under it. Against 10 measured activation energies of H₂'s reaction with dangling bonds and of the H's loss, with zero-point terms, HSE06 was 0.35 eV off on average (16% of their size). That missed our marks, but beat predicting no change between like cases. The others' mean misses were: HISS 0.36 eV (17%), r²SCAN 0.39 eV (18%). At the Si and Ge of a channel, its barriers counted from H₂ in the gas were on average 0.33 eV too low (21%), and its energies to free an H atom 0.48 eV too high (18%). Some of the measured barriers count from H₂ dissolved in the oxide, which could move that first error by 0.1 eV (6%) either way. Those are all in Si, SiGe, SiC or SiO₂, and no other material's, passivant's or step's energy was checked."}, {"for": ["HF", "H₂", "H₂O", "an H atom"], "about": "Plane-wave PAW DFT, with waves that fade out about a cutoff of 510 eV and end at 561, the one k-point (¼, ¼, ¼) and 0.01 eV of Gaussian smearing. A learned potential proposed each route, and r²SCAN and HSE06 each relaxed its ends and its elastic band, unless a member's note says otherwise. The other hybrids are single points on HSE06's path, and the other functionals on r²SCAN's. Each member has its own lowest route, so the partner atoms can differ, as well as what the series changes. A route has a start and an end. Each is this route's own local minimum, with the reactants or the products side by side, and their lowest form can lie well under it. A site alone was relaxed once from the clean stack's structure, with no search for lower forms. Against 10 measured activation energies of H₂'s reaction with dangling bonds and of the H's loss, with zero-point terms, HSE06 was 0.35 eV off on average (16% of their size). That missed our marks, but beat predicting no change between like cases. The others' mean misses were: HISS 0.36 eV (17%), r²SCAN 0.39 eV (18%). At the Si and Ge of a channel, its barriers counted from H₂ in the gas were on average 0.33 eV too low (21%), and its energies to free an H atom 0.48 eV too high (18%). Some of the measured barriers count from H₂ dissolved in the oxide, which could move that first error by 0.1 eV (6%) either way. Those are all in Si, SiGe, SiC or SiO₂, and no other material's, passivant's or step's energy was checked."}], "members": [{"member": "H that leaves", "note": "The step is Si–H–Si → Si–Si + H on a nearby anion, in a cell of charge +1. The two paths differ in whether O211–H262 changes, so some of the functionals' spread may come from that. HSE06's end relaxed to another structure than r²SCAN's, with an atom over 0.7 Å away, so their reaction energies and the barriers from there can't be compared.", "HSE06": 1.49, "HISS": 1.69, "r²SCAN": 1.54}, {"member": "HF", "note": "The step is Si–Si + HF → Si–F + H–Si. In HSE06 and r²SCAN an atom over 5 Å away moves by over 0.4 Å between the ends, so the energies may include a change in the stack itself.", "HSE06": 1.44, "HISS": 1.53, "r²SCAN": 1.27, "r²SCAN+rVV10": 1.25, "RPBE": 1.51}, {"member": "H₂", "note": "The step is Si–Si + H₂ → Si–H + H–Si. In HSE06 and r²SCAN an atom over 5 Å away moves by over 0.4 Å between the ends, so the energies may include a change in the stack itself.", "HSE06": 2.09, "HISS": 2.23, "r²SCAN": 1.99, "r²SCAN+rVV10": 1.99, "RPBE": 2.11}, {"member": "H₂O", "note": "The step is Si–Si + H₂O → Si–OH + H–Si. The two functionals' paths differ, so only the values on HSE06's are given here. In HSE06 and r²SCAN an atom over 5 Å away moves by over 0.4 Å between the ends, so the energies may include a change in the stack itself. In r²SCAN another route's end, with the products placed otherwise, lies 0.10 eV under this one's, so the barrier from there is that much higher. HSE06's start relaxed to another structure than r²SCAN's, with an atom over 0.7 Å away, so their reaction energies and the barriers from there can't be compared.", "HSE06": 1.4, "HISS": 1.57}, {"member": "an H atom", "note": "The step is Si–Si + a free H atom → Si• + H–Si, or a bridge of H. In HSE06 and r²SCAN an atom over 5 Å away moves by over 0.4 Å between the ends, so the energies may include a change in the stack itself. In r²SCAN the start lies under 0.03 eV below the top, and so is hardly a minimum.", "HSE06": 0.05, "HISS": 0.05, "LC-ωPBE": 0.05, "r²SCAN": 0.0, "r²SCAN+rVV10": 0.0, "RPBE": 0.02}], "agreement": {"margin": 0.05, "all methods": {"on_each_member's_sign": {"agree": 4, "disagree": 0, "too_close_to_tell": 1}, "on_each_pair's_order": {"agree": 8, "disagree": 0, "too_close_to_tell": 2}}, "HISS against HSE06": {"on_each_member's_sign": {"agree": 4, "disagree": 0, "too_close_to_tell": 1}, "on_each_pair's_order": {"agree": 8, "disagree": 0, "too_close_to_tell": 2}, "mean_difference": 0.12, "mean_absolute_difference_as_percent_of_the_mean_size": 9.3, "mean_absolute_difference_in_changes_between_members_as_percent_of_their_mean_size": 11.5}, "r²SCAN against HSE06": {"on_each_member's_sign": {"agree": 3, "disagree": 0, "too_close_to_tell": 1}, "on_each_pair's_order": {"agree": 5, "disagree": 0, "too_close_to_tell": 1}, "mean_difference": -0.0675, "mean_absolute_difference_as_percent_of_the_mean_size": 7.3, "mean_absolute_difference_in_changes_between_members_as_percent_of_their_mean_size": 11.5}, "r²SCAN+rVV10 against HSE06": {"on_each_member's_sign": {"agree": 2, "disagree": 0, "too_close_to_tell": 1}, "on_each_pair's_order": {"agree": 3, "disagree": 0}, "mean_difference": -0.113, "mean_absolute_difference_as_percent_of_the_mean_size": 9.5, "mean_absolute_difference_in_changes_between_members_as_percent_of_their_mean_size": 6.9}, "RPBE against HSE06": {"on_each_member's_sign": {"agree": 2, "disagree": 0, "too_close_to_tell": 1}, "on_each_pair's_order": {"agree": 3, "disagree": 0}, "mean_difference": 0.02, "mean_absolute_difference_as_percent_of_the_mean_size": 3.4, "mean_absolute_difference_in_changes_between_members_as_percent_of_their_mean_size": 4.9}}}, {"quantity": "the reverse barrier, in eV", "methods_and_checks": [{"for": ["H that leaves"], "about": "Plane-wave PAW DFT, with waves that fade out about a cutoff of 510 eV and end at 561, the one k-point (¼, ¼, ¼) and 0.01 eV of Gaussian smearing. A learned potential proposed each route, and r²SCAN and HSE06 each relaxed its ends and its elastic band, unless a member's note says otherwise. The other hybrids are single points on HSE06's path, and the other functionals on r²SCAN's. Each member has its own lowest route, so the partner atoms can differ, as well as what the series changes. A route has a start and an end. Each is this route's own local minimum, with the reactants or the products side by side, and their lowest form can lie well under it. Against 10 measured activation energies of H₂'s reaction with dangling bonds and of the H's loss, with zero-point terms, HSE06 was 0.35 eV off on average (16% of their size). That missed our marks, but beat predicting no change between like cases. The others' mean misses were: HISS 0.36 eV (17%), r²SCAN 0.39 eV (18%). At the Si and Ge of a channel, its barriers counted from H₂ in the gas were on average 0.33 eV too low (21%), and its energies to free an H atom 0.48 eV too high (18%). Some of the measured barriers count from H₂ dissolved in the oxide, which could move that first error by 0.1 eV (6%) either way. Those are all in Si, SiGe, SiC or SiO₂, and no other material's, passivant's or step's energy was checked."}, {"for": ["HF", "H₂", "H₂O", "an H atom"], "about": "Plane-wave PAW DFT, with waves that fade out about a cutoff of 510 eV and end at 561, the one k-point (¼, ¼, ¼) and 0.01 eV of Gaussian smearing. A learned potential proposed each route, and r²SCAN and HSE06 each relaxed its ends and its elastic band, unless a member's note says otherwise. The other hybrids are single points on HSE06's path, and the other functionals on r²SCAN's. Each member has its own lowest route, so the partner atoms can differ, as well as what the series changes. A route has a start and an end. Each is this route's own local minimum, with the reactants or the products side by side, and their lowest form can lie well under it. A site alone was relaxed once from the clean stack's structure, with no search for lower forms. Against 10 measured activation energies of H₂'s reaction with dangling bonds and of the H's loss, with zero-point terms, HSE06 was 0.35 eV off on average (16% of their size). That missed our marks, but beat predicting no change between like cases. The others' mean misses were: HISS 0.36 eV (17%), r²SCAN 0.39 eV (18%). At the Si and Ge of a channel, its barriers counted from H₂ in the gas were on average 0.33 eV too low (21%), and its energies to free an H atom 0.48 eV too high (18%). Some of the measured barriers count from H₂ dissolved in the oxide, which could move that first error by 0.1 eV (6%) either way. Those are all in Si, SiGe, SiC or SiO₂, and no other material's, passivant's or step's energy was checked."}], "members": [{"member": "H that leaves", "note": "The step is Si–H–Si → Si–Si + H on a nearby anion, in a cell of charge +1. The two functionals' paths differ, so only the values on HSE06's are given here. The two paths differ in whether O211–H262 changes, so some of the functionals' spread may come from that. HSE06's end relaxed to another structure than r²SCAN's, with an atom over 0.7 Å away, so their reaction energies and the barriers from there can't be compared.", "HSE06": 0.56, "HISS": 0.62}, {"member": "HF", "note": "The step is Si–Si + HF → Si–F + H–Si. In HSE06 and r²SCAN an atom over 5 Å away moves by over 0.4 Å between the ends, so the energies may include a change in the stack itself.", "HSE06": 2.98, "HISS": 3.21, "r²SCAN": 3.07, "r²SCAN+rVV10": 3.08, "RPBE": 2.87}, {"member": "H₂", "note": "The step is Si–Si + H₂ → Si–H + H–Si. In HSE06 and r²SCAN an atom over 5 Å away moves by over 0.4 Å between the ends, so the energies may include a change in the stack itself.", "HSE06": 2.81, "HISS": 3.03, "r²SCAN": 2.84, "r²SCAN+rVV10": 2.85, "RPBE": 2.78}, {"member": "H₂O", "note": "The step is Si–Si + H₂O → Si–OH + H–Si. In HSE06 and r²SCAN an atom over 5 Å away moves by over 0.4 Å between the ends, so the energies may include a change in the stack itself. In r²SCAN another route's end, with the products placed otherwise, lies 0.10 eV under this one's, so the barrier from there is that much higher. HSE06's start relaxed to another structure than r²SCAN's, with an atom over 0.7 Å away, so their reaction energies and the barriers from there can't be compared.", "HSE06": 2.41, "HISS": 2.67, "r²SCAN": 2.55, "r²SCAN+rVV10": 2.52, "RPBE": 2.3}, {"member": "an H atom", "note": "The step is Si–Si + a free H atom → Si• + H–Si, or a bridge of H. In HSE06 and r²SCAN an atom over 5 Å away moves by over 0.4 Å between the ends, so the energies may include a change in the stack itself. In r²SCAN the start lies under 0.03 eV below the top, and so is hardly a minimum.", "HSE06": 1.41, "HISS": 1.41, "LC-ωPBE": 1.41, "r²SCAN": 1.54, "r²SCAN+rVV10": 1.53, "RPBE": 1.52}], "agreement": {"margin": 0.05, "all methods": {"on_each_member's_sign": {"agree": 5, "disagree": 0}, "on_each_pair's_order": {"agree": 10, "disagree": 0}}, "HISS against HSE06": {"on_each_member's_sign": {"agree": 5, "disagree": 0}, "on_each_pair's_order": {"agree": 10, "disagree": 0}, "mean_difference": 0.154, "mean_absolute_difference_as_percent_of_the_mean_size": 7.6, "mean_absolute_difference_in_changes_between_members_as_percent_of_their_mean_size": 11.1}, "r²SCAN against HSE06": {"on_each_member's_sign": {"agree": 4, "disagree": 0}, "on_each_pair's_order": {"agree": 6, "disagree": 0}, "mean_difference": 0.0975, "mean_absolute_difference_as_percent_of_the_mean_size": 4.1, "mean_absolute_difference_in_changes_between_members_as_percent_of_their_mean_size": 7.2}, "r²SCAN+rVV10 against HSE06": {"on_each_member's_sign": {"agree": 4, "disagree": 0}, "on_each_pair's_order": {"agree": 6, "disagree": 0}, "mean_difference": 0.0925, "mean_absolute_difference_as_percent_of_the_mean_size": 3.9, "mean_absolute_difference_in_changes_between_members_as_percent_of_their_mean_size": 4.9}, "RPBE against HSE06": {"on_each_member's_sign": {"agree": 4, "disagree": 0}, "on_each_pair's_order": {"agree": 6, "disagree": 0}, "mean_difference": -0.035, "mean_absolute_difference_as_percent_of_the_mean_size": 3.7, "mean_absolute_difference_in_changes_between_members_as_percent_of_their_mean_size": 14.5}}}, {"quantity": "the reaction energy, in eV", "methods_and_checks": [{"for": ["H that leaves"], "about": "Plane-wave PAW DFT, with waves that fade out about a cutoff of 510 eV and end at 561, the one k-point (¼, ¼, ¼) and 0.01 eV of Gaussian smearing. A learned potential proposed each route, and r²SCAN and HSE06 each relaxed its ends and its elastic band, unless a member's note says otherwise. The other hybrids are single points on HSE06's path, and the other functionals on r²SCAN's. Each member has its own lowest route, so the partner atoms can differ, as well as what the series changes. A route has a start and an end. Each is this route's own local minimum, with the reactants or the products side by side, and their lowest form can lie well under it. Against 10 measured activation energies of H₂'s reaction with dangling bonds and of the H's loss, with zero-point terms, HSE06 was 0.35 eV off on average (16% of their size). That missed our marks, but beat predicting no change between like cases. The others' mean misses were: HISS 0.36 eV (17%), r²SCAN 0.39 eV (18%). At the Si and Ge of a channel, its barriers counted from H₂ in the gas were on average 0.33 eV too low (21%), and its energies to free an H atom 0.48 eV too high (18%). Some of the measured barriers count from H₂ dissolved in the oxide, which could move that first error by 0.1 eV (6%) either way. Those are all in Si, SiGe, SiC or SiO₂, and no other material's, passivant's or step's energy was checked."}, {"for": ["HF", "H₂", "H₂O", "an H atom"], "about": "Plane-wave PAW DFT, with waves that fade out about a cutoff of 510 eV and end at 561, the one k-point (¼, ¼, ¼) and 0.01 eV of Gaussian smearing. A learned potential proposed each route, and r²SCAN and HSE06 each relaxed its ends and its elastic band, unless a member's note says otherwise. The other hybrids are single points on HSE06's path, and the other functionals on r²SCAN's. Each member has its own lowest route, so the partner atoms can differ, as well as what the series changes. A route has a start and an end. Each is this route's own local minimum, with the reactants or the products side by side, and their lowest form can lie well under it. A site alone was relaxed once from the clean stack's structure, with no search for lower forms. Against 10 measured activation energies of H₂'s reaction with dangling bonds and of the H's loss, with zero-point terms, HSE06 was 0.35 eV off on average (16% of their size). That missed our marks, but beat predicting no change between like cases. The others' mean misses were: HISS 0.36 eV (17%), r²SCAN 0.39 eV (18%). At the Si and Ge of a channel, its barriers counted from H₂ in the gas were on average 0.33 eV too low (21%), and its energies to free an H atom 0.48 eV too high (18%). Some of the measured barriers count from H₂ dissolved in the oxide, which could move that first error by 0.1 eV (6%) either way. Those are all in Si, SiGe, SiC or SiO₂, and no other material's, passivant's or step's energy was checked."}], "members": [{"member": "H that leaves", "note": "The step is Si–H–Si → Si–Si + H on a nearby anion, in a cell of charge +1. The two functionals' paths differ, so only the values on HSE06's are given here. The two paths differ in whether O211–H262 changes, so some of the functionals' spread may come from that. HSE06's end relaxed to another structure than r²SCAN's, with an atom over 0.7 Å away, so their reaction energies and the barriers from there can't be compared.", "HSE06": 0.93, "HISS": 1.07}, {"member": "HF", "note": "The step is Si–Si + HF → Si–F + H–Si. In HSE06 and r²SCAN an atom over 5 Å away moves by over 0.4 Å between the ends, so the energies may include a change in the stack itself.", "HSE06": -1.54, "HISS": -1.68, "r²SCAN": -1.81, "r²SCAN+rVV10": -1.82, "RPBE": -1.36}, {"member": "H₂", "note": "The step is Si–Si + H₂ → Si–H + H–Si. In HSE06 and r²SCAN an atom over 5 Å away moves by over 0.4 Å between the ends, so the energies may include a change in the stack itself.", "HSE06": -0.72, "HISS": -0.79, "r²SCAN": -0.85, "r²SCAN+rVV10": -0.86, "RPBE": -0.67}, {"member": "H₂O", "note": "The step is Si–Si + H₂O → Si–OH + H–Si. The two functionals' paths differ, so only the values on HSE06's are given here. In HSE06 and r²SCAN an atom over 5 Å away moves by over 0.4 Å between the ends, so the energies may include a change in the stack itself. In r²SCAN another route's end, with the products placed otherwise, lies 0.10 eV under this one's, so the barrier from there is that much higher. HSE06's start relaxed to another structure than r²SCAN's, with an atom over 0.7 Å away, so their reaction energies and the barriers from there can't be compared.", "HSE06": -1.0, "HISS": -1.1}, {"member": "an H atom", "note": "The step is Si–Si + a free H atom → Si• + H–Si, or a bridge of H. In HSE06 and r²SCAN an atom over 5 Å away moves by over 0.4 Å between the ends, so the energies may include a change in the stack itself. In r²SCAN the start lies under 0.03 eV below the top, and so is hardly a minimum.", "HSE06": -1.36, "HISS": -1.36, "LC-ωPBE": -1.35, "r²SCAN": -1.53, "r²SCAN+rVV10": -1.53, "RPBE": -1.49}], "agreement": {"margin": 0.05, "all methods": {"on_each_member's_sign": {"agree": 5, "disagree": 0}, "on_each_pair's_order": {"agree": 9, "disagree": 1}}, "HISS against HSE06": {"on_each_member's_sign": {"agree": 5, "disagree": 0}, "on_each_pair's_order": {"agree": 10, "disagree": 0}, "mean_difference": -0.034, "mean_absolute_difference_as_percent_of_the_mean_size": 8.1, "mean_absolute_difference_in_changes_between_members_as_percent_of_their_mean_size": 11.8}, "r²SCAN against HSE06": {"on_each_member's_sign": {"agree": 3, "disagree": 0}, "on_each_pair's_order": {"agree": 3, "disagree": 0}, "mean_difference": -0.19, "mean_absolute_difference_as_percent_of_the_mean_size": 15.7, "mean_absolute_difference_in_changes_between_members_as_percent_of_their_mean_size": 17.1}, "r²SCAN+rVV10 against HSE06": {"on_each_member's_sign": {"agree": 3, "disagree": 0}, "on_each_pair's_order": {"agree": 3, "disagree": 0}, "mean_difference": -0.197, "mean_absolute_difference_as_percent_of_the_mean_size": 16.3, "mean_absolute_difference_in_changes_between_members_as_percent_of_their_mean_size": 17.1}, "RPBE against HSE06": {"on_each_member's_sign": {"agree": 3, "disagree": 0}, "on_each_pair's_order": {"agree": 2, "disagree": 1}, "mean_difference": 0.0333, "mean_absolute_difference_as_percent_of_the_mean_size": 9.9, "mean_absolute_difference_in_changes_between_members_as_percent_of_their_mean_size": 37.8}}}, {"quantity": "the top's height over the separated reactants, with the site neutral, any molecule in the gas and any carrier at the band edge of orthorhombic Hf₀.₅Zr₀.₅O₂, in eV", "methods_and_checks": ["Plane-wave PAW DFT, with waves that fade out about a cutoff of 510 eV and end at 561, the one k-point (¼, ¼, ¼) and 0.01 eV of Gaussian smearing. A learned potential proposed each route, and r²SCAN and HSE06 each relaxed its ends and its elastic band, unless a member's note says otherwise. The other hybrids are single points on HSE06's path, and the other functionals on r²SCAN's. Each member has its own lowest route, so the partner atoms can differ, as well as what the series changes. A route has a start and an end. Each is this route's own local minimum, with the reactants or the products side by side, and their lowest form can lie well under it. A site alone was relaxed once from the clean stack's structure, with no search for lower forms. Against 10 measured activation energies of H₂'s reaction with dangling bonds and of the H's loss, with zero-point terms, HSE06 was 0.35 eV off on average (16% of their size). That missed our marks, but beat predicting no change between like cases. The others' mean misses were: HISS 0.36 eV (17%), r²SCAN 0.39 eV (18%). At the Si and Ge of a channel, its barriers counted from H₂ in the gas were on average 0.33 eV too low (21%), and its energies to free an H atom 0.48 eV too high (18%). Some of the measured barriers count from H₂ dissolved in the oxide, which could move that first error by 0.1 eV (6%) either way. Those are all in Si, SiGe, SiC or SiO₂, and no other material's, passivant's or step's energy was checked."], "members": [{"member": "HF", "note": "The step is Si–Si + HF → Si–F + H–Si. In HSE06 and r²SCAN an atom over 5 Å away moves by over 0.4 Å between the ends, so the energies may include a change in the stack itself.", "HSE06": 1.17, "HISS": 1.24, "r²SCAN": 0.84, "r²SCAN+rVV10": 0.69, "RPBE": 1.37}, {"member": "H₂", "note": "The step is Si–Si + H₂ → Si–H + H–Si. In HSE06 and r²SCAN an atom over 5 Å away moves by over 0.4 Å between the ends, so the energies may include a change in the stack itself.", "HSE06": 2.13, "HISS": 2.25, "r²SCAN": 1.98, "r²SCAN+rVV10": 1.89, "RPBE": 2.28}, {"member": "H₂O", "note": "The step is Si–Si + H₂O → Si–OH + H–Si. In HSE06 and r²SCAN an atom over 5 Å away moves by over 0.4 Å between the ends, so the energies may include a change in the stack itself. In r²SCAN another route's end, with the products placed otherwise, lies 0.10 eV under this one's, so the barrier from there is that much higher. HSE06's start relaxed to another structure than r²SCAN's, with an atom over 0.7 Å away, so their reaction energies and the barriers from there can't be compared.", "HSE06": 1.18, "HISS": 1.3, "r²SCAN": 0.89, "r²SCAN+rVV10": 0.66, "RPBE": 1.33}, {"member": "an H atom", "note": "The step is Si–Si + a free H atom → Si• + H–Si, or a bridge of H. In HSE06 and r²SCAN an atom over 5 Å away moves by over 0.4 Å between the ends, so the energies may include a change in the stack itself. In r²SCAN the start lies under 0.03 eV below the top, and so is hardly a minimum.", "HSE06": 0.08, "HISS": 0.08, "LC-ωPBE": 0.1, "r²SCAN": -0.07, "r²SCAN+rVV10": -0.14, "RPBE": 0.16}], "agreement": {"margin": 0.05, "all methods": {"on_each_member's_sign": {"agree": 3, "disagree": 1}, "on_each_pair's_order": {"agree": 5, "disagree": 0, "too_close_to_tell": 1}}, "HISS against HSE06": {"on_each_member's_sign": {"agree": 4, "disagree": 0}, "on_each_pair's_order": {"agree": 5, "disagree": 0, "too_close_to_tell": 1}, "mean_difference": 0.0775, "mean_absolute_difference_as_percent_of_the_mean_size": 6.8, "mean_absolute_difference_in_changes_between_members_as_percent_of_their_mean_size": 6.7}, "r²SCAN against HSE06": {"on_each_member's_sign": {"agree": 3, "disagree": 1}, "on_each_pair's_order": {"agree": 5, "disagree": 0, "too_close_to_tell": 1}, "mean_difference": -0.23, "mean_absolute_difference_as_percent_of_the_mean_size": 20.2, "mean_absolute_difference_in_changes_between_members_as_percent_of_their_mean_size": 11.0}, "r²SCAN+rVV10 against HSE06": {"on_each_member's_sign": {"agree": 3, "disagree": 1}, "on_each_pair's_order": {"agree": 5, "disagree": 0, "too_close_to_tell": 1}, "mean_difference": -0.365, "mean_absolute_difference_as_percent_of_the_mean_size": 32.0, "mean_absolute_difference_in_changes_between_members_as_percent_of_their_mean_size": 18.5}, "RPBE against HSE06": {"on_each_member's_sign": {"agree": 4, "disagree": 0}, "on_each_pair's_order": {"agree": 5, "disagree": 0, "too_close_to_tell": 1}, "mean_difference": 0.145, "mean_absolute_difference_as_percent_of_the_mean_size": 12.7, "mean_absolute_difference_in_changes_between_members_as_percent_of_their_mean_size": 5.8}}}]}